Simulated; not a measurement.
{"formula": "Cu2Ag2Au5", "space_group": "C2/m", "property": "Bader charges", "method": {"name": "r²SCAN, with Bader's analysis of the density", "program": "our DFT code", "known_error": "In our tests on over 100 crystals, our DFT code's and VASP's mean charges of an element differed by 0.01 e in the median, and by about 0.3 e at most, in perchlorates, where our DFT code's match a calculation with all the electrons."}, "notes": ["A Bader charge is not an oxidation state: in a salt it's usually smaller, and in an alloy it also counts how the atoms share the space.", "Our own script averages the atoms' charges, and gives any maximum of the density on a bond between two like atoms of a non-metal or metalloid to those atoms.", "Electrons between the atoms, as in an electride, count as an atom's unless the density has a maximum there.", "The values leave out spin–orbit coupling."], "values": {"mean_charges_e": {"Cu": 0.37, "Ag": 0.18, "Au": -0.22}, "mean_basin_volumes_Å3": {"Cu": 11.9, "Ag": 15.5, "Au": 18.3}}, "structure": {"cell": {"a": 4.839, "b": 8.626, "c": 7.163, "beta": 101.94}, "sites": [["Cu", "4i", 0.2278, 0, 0.6645], ["Ag", "4g", 0, 0.3364, 0], ["Au", "2a", 0, 0, 0], ["Au", "8j", 0.2376, 0.3378, 0.663]], "relaxed_in": "r²SCAN", "starting_structure": "a calculated one from the Alexandria database"}, "ground_state": {"method": "r²SCAN", "program": "our DFT code", "energy_above_hull_meV_per_atom": 50, "magnetic_order": "none"}, "run_times": {"this_property": ["Our DFT code, r²SCAN single point with Bader charges (9 atoms, 640 k-points): 26 s on 16 vCPUs (Intel Xeon)."]}}